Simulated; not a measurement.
{"formula": "ZnF2", "space_group": "P4_2/mnm", "property": "point defect", "of": {"defect": "O on F's site"}, "method": {"name": "DD-RSH-CAM supercell at one k-point, with the atoms held where r²SCAN left them after a search in PBEsol, and corrected for its size", "program": "VASP 6.6.1, with our DFT code for the band gap and the permittivities, and pydefect 0.10.1 for the correction", "known_error": "Four deep acceptors' levels were 0.4 to 1.2 eV deeper than measured."}, "notes": ["Charges from +1 to −1 were calculated, in a supercell of 78 atoms whose images lie 9.9 Å apart. There, at one mean-value k-point, away from Γ, VASP relaxed twelve defect structures with PBEsol, and then, with r²SCAN, the best at each charge that the defect held. A relaxation stops, often at its first step in the second functional, once it is predicted to gain under 4 meV more in the first or 8 meV in the second, and that gain is counted. One that runs out of steps may have up to 50 meV left. The size correction (after Kumagai and Oba) uses a static permittivity of 6.4 to 8.1 by axis.", "Each charge's spin was chosen at a k-point that splits degenerate levels, and in PBEsol unless another came close there, so a higher one may be the true one. Only the nearest neighbours are listed, so longer bonds may be left out.", "The remaining notes are on the crystal's structure and ground state.", "The gap of a halide in r²SCAN is typically 25 to 35% too narrow, by our tests."], "caution": "Some of these results are doubtful; see the notes after them.", "values": {"host_band_gap_eV": 10.28, "stable_charges": [1, 0, -1], "further_charges_may_be_stable": true, "transition_levels": [{"charges": "+1/0", "above_valence_band_eV": 2.3, "below_conduction_band_eV": 7.98}, {"charges": "0/-1", "above_valence_band_eV": 6.69, "below_conduction_band_eV": 3.59}]}, "structure": {"cell": {"a": 4.703, "c": 3.127}, "sites": [["Zn", "2a", 0, 0, 0], ["F", "4f", 0.3032, 0.3032, 0]], "relaxed_in": "r²SCAN", "starting_structure": "a measured one from the Crystallography Open Database"}, "ground_state": {"method": "r²SCAN", "program": "our DFT code", "energy_above_hull_meV_per_atom": 0, "magnetic_order": "none"}, "notes_on_the_results": {"notes": ["VASP then ran DD-RSH-CAM on three of the defect's structures and on the perfect cell, with the atoms held. Those are the states that were stable in r²SCAN or might become so, and the hybrid hasn't tested any other charge. The valence-band top is the perfect cell's highest level, moved by r²SCAN's step from its k-point to the true top, and the gap of 10.3 eV is DD-RSH-CAM's by our DFT code. DD-RSH-CAM's share of exact exchange falls from 100% at short range to 41% at long range, which is the inverse of the crystal's electronic permittivity, and is half way between at 0.3 Å.", "As the Fermi level rises through the gap, the defect's charge goes from +1 to 0, then −1. (+1/0) lies 2.30 eV above the valence-band top and 7.98 eV below the conduction-band bottom. (0/−1) lies 6.69 eV above the valence-band top and 3.59 eV below the conduction-band bottom.", "Counting from the valence-band top, the study from r²SCAN's energies, in HSE06's gap of 6.2 eV, has (0/−1) at 3.26 eV. That puts (0/−1) 2.90 eV below HSE06's conduction-band bottom.", "At a charge of −1, it has 3 Zn at 1.88 Å, where F had 3 Zn at 2.03 Å. At a charge of 0, with one unpaired electron and 95% of the atoms' spin on one O, it has 3 Zn at 2.03 Å, where F had 3 Zn at 2.03 Å. At a charge of +1, with two unpaired electrons and 83% of the atoms' spin on one O, it has 3 Zn at 2.03 to 2.09 Å, where F had 3 Zn at 2.03 Å.", "At a charge of +1, DD-RSH-CAM leaves a force of 2.5 eV/Å, net of any in the perfect cell, on an atom, so that state might gain up to some tenths of an eV by relaxing.", "The study in r²SCAN has these doubts, which the hybrid hasn't tested. A second hole may bond this O to a neighbouring anion, and the search began from few such forms, if any. In our runs most acceptors of this kind with so deep a level also had a stable positive charge, so one may have been missed here, with its level.", "In the study in r²SCAN, the last hole at a charge of +1 is bound hardly more deeply, if at all, than one that traps itself in the perfect crystal, which gains 0.93 eV with its self-interaction avoided. So it may belong or pass to the host, and that charge may not be stable. In our tests on seven alkali halides, DD-RSH-CAM's gap was within 0.45 eV of the measured one in five, and 0.8 and 1.3 eV too wide in the two fluorides. So this gap may be too wide, and levels may lie nearer one edge or both than is given."]}, "run_times": {"this_property": ["Our DFT code, r²SCAN DFPT permittivity and Born charges with their ground state (6 atoms, 128 k-points, further k-points of its own for the field's response): 12 s on 4 vCPUs (AMD EPYC).", "Our DFT code, RPA@r²SCAN dielectric matrix at one q-point with its ground state (6 atoms, 8 k-points, 621 empty bands, 150 eV screening cutoff): 7 s on 4 vCPUs (AMD EPYC).", "Our DFT code, DD-RSH-CAM single point (6 atoms, 64 k-points): 8 s on 16 vCPUs (AMD EPYC).", "Our DFT code, DD-RSH-CAM's screened stand-in single point with band energies (6 atoms, 64 k-points, bands at 2 k-points): 14 s on 16 vCPUs (AMD EPYC).", "Our DFT code, r²SCAN single point (6 atoms, 128 k-points): 5 s on 4 vCPUs (AMD EPYC).", "Our DFT code, HSE06 single point with band energies (6 atoms, 64 k-points, bands at 2 k-points): 11 s on 16 vCPUs (AMD EPYC).", "Our DFT code, r²SCAN single point with band energies (6 atoms, 250 k-points, bands at 4 k-points): 6 s on 4 vCPUs (AMD EPYC).", "Our DFT code, r²SCAN DFPT Γ-point phonons, permittivity and Born charges with their ground state (6 atoms, 128 k-points, further k-points of its own for the field's response): 23 s on 4 vCPUs (AMD EPYC).", "pydefect, finite-size charge corrections, 14 runs: 2 to 4 s each on 4 vCPUs (AMD EPYC), summing to 34 s.", "Its runs, timed or not, include those on the perfect crystal, and the semilocal search for the defect's structures."]}}